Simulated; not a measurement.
{"series": "dissociative adsorption, as the cover of the other sites changes (reaction: SbH₃(g) → SbH₂* + H*; crystal: Ge; face: (001)-2×1; at the two atoms of one dimer (bare Ge and bare Ge))", "what_changes": "the cover of the other sites", "about": "These values are gathered from the members' own records, and the series may have further members that aren't given here. A pair of members is compared in the methods that have both. The methods disagree on it if two put it in opposite orders, each by more than any stated margin, and it's otherwise too close to tell if one is within that margin. Signs are counted likewise. A percentage is null where the mean size is within the margin. Agreement between methods doesn't show that they're right.", "quantities": [{"quantity": "the barrier from the lowest earlier minimum on the surface to the saddle, in eV", "methods_and_checks": [{"for": ["Cl", "H"], "about": "Plane-wave PAW DFT on slabs in the DFT code, with no zero-point terms. A learned potential proposed the structures, r²SCAN+rVV10 converged them, and any other method is a single point on those. This sort of step missed our check against measurements. Against 3 measured activation energies of hydrides' and HCl's sticking on Si(001) and Ge(001), with zero-point terms added and the lowest of our mechanisms for each, r²SCAN+rVV10 was off by 0.33 eV on average (98% of their mean size), and too low in each. On the same structures the error was 0.26 eV (77%) in HSE06-D3(BJ), 0.21 eV (62%) in rev-vdW-DF2, 0.19 eV (57%) in RPBE. An apparent activation energy of sticking is only a rough measure of the saddle's energy from the gas. RPBE has no dispersion term, so can put a state that dispersion binds, as it does a large adsorbed molecule, far too high. The methods' agreement is therefore also counted without it. A value “on a cluster” is a hybrid's on the slab, corrected to the named method on a cluster that is cut from it, and so isn't independent of that hybrid's."}, {"for": ["none"], "about": "Plane-wave PAW DFT on slabs in the DFT code, with no zero-point terms. A learned potential proposed the structures, r²SCAN+rVV10 converged them, and any other method is a single point on those. This sort of step missed our check against measurements. Against 3 measured activation energies of hydrides' and HCl's sticking on Si(001) and Ge(001), with zero-point terms added and the lowest of our mechanisms for each, r²SCAN+rVV10 was off by 0.33 eV on average (98% of their mean size), and too low in each. On the same structures the error was 0.26 eV (77%) in HSE06-D3(BJ), 0.21 eV (62%) in rev-vdW-DF2, 0.19 eV (57%) in RPBE. An apparent activation energy of sticking is only a rough measure of the saddle's energy from the gas. RPBE has no dispersion term, so can put a state that dispersion binds, as it does a large adsorbed molecule, far too high. The methods' agreement is therefore also counted without it."}], "members": [{"member": "Cl", "r²SCAN+rVV10": 0.72, "HSE06-D3(BJ)": 0.79, "rev-vdW-DF2": 0.76, "RPBE": 0.72, "ωB97M-V on a cluster": 1.1}, {"member": "H", "r²SCAN+rVV10": 0.44, "HSE06-D3(BJ)": 0.59, "rev-vdW-DF2": 0.45, "RPBE": 0.42, "ωB97M-V on a cluster": 0.76}, {"member": "none", "note": "Its own record lists a doubt.", "r²SCAN+rVV10": 0.61, "HSE06-D3(BJ)": 0.69, "rev-vdW-DF2": 0.62, "RPBE": 0.61}], "agreement": {"margin": 0.03, "all methods but RPBE and ωB97M-V on a cluster": {"on_each_member's_sign": {"agree": 3, "disagree": 0}, "on_each_pair's_order": {"agree": 3, "disagree": 0}}, "all methods": {"on_each_member's_sign": {"agree": 3, "disagree": 0}, "on_each_pair's_order": {"agree": 3, "disagree": 0}}, "HSE06-D3(BJ) against r²SCAN+rVV10": {"on_each_member's_sign": {"agree": 3, "disagree": 0}, "on_each_pair's_order": {"agree": 3, "disagree": 0}, "mean_difference": 0.1, "mean_absolute_difference_as_percent_of_the_mean_size": 16.9, "mean_absolute_difference_in_changes_between_members_as_percent_of_their_mean_size": 28.6}, "rev-vdW-DF2 against r²SCAN+rVV10": {"on_each_member's_sign": {"agree": 3, "disagree": 0}, "on_each_pair's_order": {"agree": 3, "disagree": 0}, "mean_difference": 0.02, "mean_absolute_difference_as_percent_of_the_mean_size": 3.4, "mean_absolute_difference_in_changes_between_members_as_percent_of_their_mean_size": 10.7}, "RPBE against r²SCAN+rVV10": {"on_each_member's_sign": {"agree": 3, "disagree": 0}, "on_each_pair's_order": {"agree": 3, "disagree": 0}, "mean_difference": -0.00667, "mean_absolute_difference_as_percent_of_the_mean_size": 1.1, "mean_absolute_difference_in_changes_between_members_as_percent_of_their_mean_size": 7.1}, "ωB97M-V on a cluster against r²SCAN+rVV10": {"on_each_member's_sign": {"agree": 2, "disagree": 0}, "on_each_pair's_order": {"agree": 1, "disagree": 0}, "mean_difference": 0.35, "mean_absolute_difference_as_percent_of_the_mean_size": 60.3, "mean_absolute_difference_in_changes_between_members_as_percent_of_their_mean_size": 21.4}}}, {"quantity": "the largest rise on the whole way from the reactants to the products, any desorption included, in eV", "methods_and_checks": [{"for": ["Cl", "H"], "about": "Plane-wave PAW DFT on slabs in the DFT code, with no zero-point terms. A learned potential proposed the structures, r²SCAN+rVV10 converged them, and any other method is a single point on those. This sort of step missed our check against measurements. Against 3 measured activation energies of hydrides' and HCl's sticking on Si(001) and Ge(001), with zero-point terms added and the lowest of our mechanisms for each, r²SCAN+rVV10 was off by 0.33 eV on average (98% of their mean size), and too low in each. On the same structures the error was 0.26 eV (77%) in HSE06-D3(BJ), 0.21 eV (62%) in rev-vdW-DF2, 0.19 eV (57%) in RPBE. An apparent activation energy of sticking is only a rough measure of the saddle's energy from the gas. RPBE has no dispersion term, so can put a state that dispersion binds, as it does a large adsorbed molecule, far too high. The methods' agreement is therefore also counted without it. A value “on a cluster” is a hybrid's on the slab, corrected to the named method on a cluster that is cut from it, and so isn't independent of that hybrid's."}, {"for": ["none"], "about": "Plane-wave PAW DFT on slabs in the DFT code, with no zero-point terms. A learned potential proposed the structures, r²SCAN+rVV10 converged them, and any other method is a single point on those. This sort of step missed our check against measurements. Against 3 measured activation energies of hydrides' and HCl's sticking on Si(001) and Ge(001), with zero-point terms added and the lowest of our mechanisms for each, r²SCAN+rVV10 was off by 0.33 eV on average (98% of their mean size), and too low in each. On the same structures the error was 0.26 eV (77%) in HSE06-D3(BJ), 0.21 eV (62%) in rev-vdW-DF2, 0.19 eV (57%) in RPBE. An apparent activation energy of sticking is only a rough measure of the saddle's energy from the gas. RPBE has no dispersion term, so can put a state that dispersion binds, as it does a large adsorbed molecule, far too high. The methods' agreement is therefore also counted without it."}], "members": [{"member": "Cl", "r²SCAN+rVV10": 0.72, "HSE06-D3(BJ)": 0.79, "rev-vdW-DF2": 0.76, "RPBE": 0.72, "ωB97M-V on a cluster": 1.1}, {"member": "H", "r²SCAN+rVV10": 0.44, "HSE06-D3(BJ)": 0.59, "rev-vdW-DF2": 0.45, "RPBE": 0.42, "ωB97M-V on a cluster": 0.76}, {"member": "none", "note": "Its own record lists a doubt.", "r²SCAN+rVV10": 0.61, "HSE06-D3(BJ)": 0.69, "rev-vdW-DF2": 0.62, "RPBE": 0.61}], "agreement": {"margin": 0.03, "all methods but RPBE and ωB97M-V on a cluster": {"on_each_member's_sign": {"agree": 3, "disagree": 0}, "on_each_pair's_order": {"agree": 3, "disagree": 0}}, "all methods": {"on_each_member's_sign": {"agree": 3, "disagree": 0}, "on_each_pair's_order": {"agree": 3, "disagree": 0}}, "HSE06-D3(BJ) against r²SCAN+rVV10": {"on_each_member's_sign": {"agree": 3, "disagree": 0}, "on_each_pair's_order": {"agree": 3, "disagree": 0}, "mean_difference": 0.1, "mean_absolute_difference_as_percent_of_the_mean_size": 16.9, "mean_absolute_difference_in_changes_between_members_as_percent_of_their_mean_size": 28.6}, "rev-vdW-DF2 against r²SCAN+rVV10": {"on_each_member's_sign": {"agree": 3, "disagree": 0}, "on_each_pair's_order": {"agree": 3, "disagree": 0}, "mean_difference": 0.02, "mean_absolute_difference_as_percent_of_the_mean_size": 3.4, "mean_absolute_difference_in_changes_between_members_as_percent_of_their_mean_size": 10.7}, "RPBE against r²SCAN+rVV10": {"on_each_member's_sign": {"agree": 3, "disagree": 0}, "on_each_pair's_order": {"agree": 3, "disagree": 0}, "mean_difference": -0.00667, "mean_absolute_difference_as_percent_of_the_mean_size": 1.1, "mean_absolute_difference_in_changes_between_members_as_percent_of_their_mean_size": 7.1}, "ωB97M-V on a cluster against r²SCAN+rVV10": {"on_each_member's_sign": {"agree": 2, "disagree": 0}, "on_each_pair's_order": {"agree": 1, "disagree": 0}, "mean_difference": 0.35, "mean_absolute_difference_as_percent_of_the_mean_size": 60.3, "mean_absolute_difference_in_changes_between_members_as_percent_of_their_mean_size": 21.4}}}, {"quantity": "the saddle's energy from the gas, in eV", "methods_and_checks": [{"for": ["Cl", "H"], "about": "Plane-wave PAW DFT on slabs in the DFT code, with no zero-point terms. A learned potential proposed the structures, r²SCAN+rVV10 converged them, and any other method is a single point on those. This sort of step missed our check against measurements. Against 3 measured activation energies of hydrides' and HCl's sticking on Si(001) and Ge(001), with zero-point terms added and the lowest of our mechanisms for each, r²SCAN+rVV10 was off by 0.33 eV on average (98% of their mean size), and too low in each. On the same structures the error was 0.26 eV (77%) in HSE06-D3(BJ), 0.21 eV (62%) in rev-vdW-DF2, 0.19 eV (57%) in RPBE. An apparent activation energy of sticking is only a rough measure of the saddle's energy from the gas. RPBE has no dispersion term, so can put a state that dispersion binds, as it does a large adsorbed molecule, far too high. The methods' agreement is therefore also counted without it. A value “on a cluster” is a hybrid's on the slab, corrected to the named method on a cluster that is cut from it, and so isn't independent of that hybrid's."}, {"for": ["none"], "about": "Plane-wave PAW DFT on slabs in the DFT code, with no zero-point terms. A learned potential proposed the structures, r²SCAN+rVV10 converged them, and any other method is a single point on those. This sort of step missed our check against measurements. Against 3 measured activation energies of hydrides' and HCl's sticking on Si(001) and Ge(001), with zero-point terms added and the lowest of our mechanisms for each, r²SCAN+rVV10 was off by 0.33 eV on average (98% of their mean size), and too low in each. On the same structures the error was 0.26 eV (77%) in HSE06-D3(BJ), 0.21 eV (62%) in rev-vdW-DF2, 0.19 eV (57%) in RPBE. An apparent activation energy of sticking is only a rough measure of the saddle's energy from the gas. RPBE has no dispersion term, so can put a state that dispersion binds, as it does a large adsorbed molecule, far too high. The methods' agreement is therefore also counted without it."}], "members": [{"member": "Cl", "r²SCAN+rVV10": -0.57, "HSE06-D3(BJ)": -0.7, "rev-vdW-DF2": -0.32, "RPBE": 0.22, "ωB97M-V on a cluster": -0.31}, {"member": "H", "r²SCAN+rVV10": -0.3, "HSE06-D3(BJ)": -0.35, "rev-vdW-DF2": -0.17, "RPBE": 0.22, "ωB97M-V on a cluster": -0.11}, {"member": "none", "note": "Its own record lists a doubt.", "r²SCAN+rVV10": -0.22, "HSE06-D3(BJ)": -0.33, "rev-vdW-DF2": -0.01, "RPBE": 0.42}], "agreement": {"margin": 0.03, "all methods but RPBE and ωB97M-V on a cluster": {"on_each_member's_sign": {"agree": 2, "disagree": 0, "too_close_to_tell": 1}, "on_each_pair's_order": {"agree": 2, "disagree": 0, "too_close_to_tell": 1}}, "all methods": {"on_each_member's_sign": {"agree": 0, "disagree": 3}, "on_each_pair's_order": {"agree": 1, "disagree": 0, "too_close_to_tell": 2}}, "HSE06-D3(BJ) against r²SCAN+rVV10": {"on_each_member's_sign": {"agree": 3, "disagree": 0}, "on_each_pair's_order": {"agree": 2, "disagree": 0, "too_close_to_tell": 1}, "mean_difference": -0.0967, "mean_absolute_difference_as_percent_of_the_mean_size": 26.6, "mean_absolute_difference_in_changes_between_members_as_percent_of_their_mean_size": 22.9}, "rev-vdW-DF2 against r²SCAN+rVV10": {"on_each_member's_sign": {"agree": 2, "disagree": 0, "too_close_to_tell": 1}, "on_each_pair's_order": {"agree": 3, "disagree": 0}, "mean_difference": 0.197, "mean_absolute_difference_as_percent_of_the_mean_size": 54.1, "mean_absolute_difference_in_changes_between_members_as_percent_of_their_mean_size": 34.3}, "RPBE against r²SCAN+rVV10": {"on_each_member's_sign": {"agree": 0, "disagree": 3}, "on_each_pair's_order": {"agree": 2, "disagree": 0, "too_close_to_tell": 1}, "mean_difference": 0.65, "mean_absolute_difference_as_percent_of_the_mean_size": 178.9, "mean_absolute_difference_in_changes_between_members_as_percent_of_their_mean_size": 77.1}, "ωB97M-V on a cluster against r²SCAN+rVV10": {"on_each_member's_sign": {"agree": 2, "disagree": 0}, "on_each_pair's_order": {"agree": 1, "disagree": 0}, "mean_difference": 0.225, "mean_absolute_difference_as_percent_of_the_mean_size": 51.7, "mean_absolute_difference_in_changes_between_members_as_percent_of_their_mean_size": 25.9}}}, {"quantity": "the adsorption energy, in eV", "methods_and_checks": [{"for": ["Cl", "H"], "about": "Plane-wave PAW DFT on slabs in the DFT code, with no zero-point terms. A learned potential proposed the structures, r²SCAN+rVV10 converged them, and any other method is a single point on those. This sort of step missed our check against measurements. Against 3 measured activation energies of hydrides' and HCl's sticking on Si(001) and Ge(001), with zero-point terms added and the lowest of our mechanisms for each, r²SCAN+rVV10 was off by 0.33 eV on average (98% of their mean size), and too low in each. On the same structures the error was 0.26 eV (77%) in HSE06-D3(BJ), 0.21 eV (62%) in rev-vdW-DF2, 0.19 eV (57%) in RPBE. An apparent activation energy of sticking is only a rough measure of the saddle's energy from the gas. RPBE has no dispersion term, so can put a state that dispersion binds, as it does a large adsorbed molecule, far too high. The methods' agreement is therefore also counted without it. A value “on a cluster” is a hybrid's on the slab, corrected to the named method on a cluster that is cut from it, and so isn't independent of that hybrid's."}, {"for": ["none"], "about": "Plane-wave PAW DFT on slabs in the DFT code, with no zero-point terms. A learned potential proposed the structures, r²SCAN+rVV10 converged them, and any other method is a single point on those. This sort of step missed our check against measurements. Against 3 measured activation energies of hydrides' and HCl's sticking on Si(001) and Ge(001), with zero-point terms added and the lowest of our mechanisms for each, r²SCAN+rVV10 was off by 0.33 eV on average (98% of their mean size), and too low in each. On the same structures the error was 0.26 eV (77%) in HSE06-D3(BJ), 0.21 eV (62%) in rev-vdW-DF2, 0.19 eV (57%) in RPBE. An apparent activation energy of sticking is only a rough measure of the saddle's energy from the gas. RPBE has no dispersion term, so can put a state that dispersion binds, as it does a large adsorbed molecule, far too high. The methods' agreement is therefore also counted without it."}], "members": [{"member": "Cl", "r²SCAN+rVV10": -1.29, "HSE06-D3(BJ)": -1.49, "rev-vdW-DF2": -1.08, "RPBE": -0.5, "ωB97M-V on a cluster": -1.41}, {"member": "H", "r²SCAN+rVV10": -0.74, "HSE06-D3(BJ)": -0.95, "rev-vdW-DF2": -0.62, "RPBE": -0.2, "ωB97M-V on a cluster": -0.86}, {"member": "none", "note": "Its own record lists a doubt.", "r²SCAN+rVV10": -0.82, "HSE06-D3(BJ)": -1.01, "rev-vdW-DF2": -0.63, "RPBE": -0.19}], "agreement": {"margin": 0.03, "all methods but RPBE and ωB97M-V on a cluster": {"on_each_member's_sign": {"agree": 3, "disagree": 0}, "on_each_pair's_order": {"agree": 2, "disagree": 0, "too_close_to_tell": 1}}, "all methods": {"on_each_member's_sign": {"agree": 3, "disagree": 0}, "on_each_pair's_order": {"agree": 2, "disagree": 0, "too_close_to_tell": 1}}, "HSE06-D3(BJ) against r²SCAN+rVV10": {"on_each_member's_sign": {"agree": 3, "disagree": 0}, "on_each_pair's_order": {"agree": 3, "disagree": 0}, "mean_difference": -0.2, "mean_absolute_difference_as_percent_of_the_mean_size": 21.1, "mean_absolute_difference_in_changes_between_members_as_percent_of_their_mean_size": 3.6}, "rev-vdW-DF2 against r²SCAN+rVV10": {"on_each_member's_sign": {"agree": 3, "disagree": 0}, "on_each_pair's_order": {"agree": 2, "disagree": 0, "too_close_to_tell": 1}, "mean_difference": 0.173, "mean_absolute_difference_as_percent_of_the_mean_size": 18.2, "mean_absolute_difference_in_changes_between_members_as_percent_of_their_mean_size": 16.4}, "RPBE against r²SCAN+rVV10": {"on_each_member's_sign": {"agree": 3, "disagree": 0}, "on_each_pair's_order": {"agree": 2, "disagree": 0, "too_close_to_tell": 1}, "mean_difference": 0.653, "mean_absolute_difference_as_percent_of_the_mean_size": 68.8, "mean_absolute_difference_in_changes_between_members_as_percent_of_their_mean_size": 45.5}, "ωB97M-V on a cluster against r²SCAN+rVV10": {"on_each_member's_sign": {"agree": 2, "disagree": 0}, "on_each_pair's_order": {"agree": 1, "disagree": 0}, "mean_difference": -0.12, "mean_absolute_difference_as_percent_of_the_mean_size": 11.8, "mean_absolute_difference_in_changes_between_members_as_percent_of_their_mean_size": 0.0}}}, {"quantity": "the reaction energy, in eV", "methods_and_checks": [{"for": ["Cl", "H"], "about": "Plane-wave PAW DFT on slabs in the DFT code, with no zero-point terms. A learned potential proposed the structures, r²SCAN+rVV10 converged them, and any other method is a single point on those. This sort of step missed our check against measurements. Against 3 measured activation energies of hydrides' and HCl's sticking on Si(001) and Ge(001), with zero-point terms added and the lowest of our mechanisms for each, r²SCAN+rVV10 was off by 0.33 eV on average (98% of their mean size), and too low in each. On the same structures the error was 0.26 eV (77%) in HSE06-D3(BJ), 0.21 eV (62%) in rev-vdW-DF2, 0.19 eV (57%) in RPBE. An apparent activation energy of sticking is only a rough measure of the saddle's energy from the gas. RPBE has no dispersion term, so can put a state that dispersion binds, as it does a large adsorbed molecule, far too high. The methods' agreement is therefore also counted without it. A value “on a cluster” is a hybrid's on the slab, corrected to the named method on a cluster that is cut from it, and so isn't independent of that hybrid's."}, {"for": ["none"], "about": "Plane-wave PAW DFT on slabs in the DFT code, with no zero-point terms. A learned potential proposed the structures, r²SCAN+rVV10 converged them, and any other method is a single point on those. This sort of step missed our check against measurements. Against 3 measured activation energies of hydrides' and HCl's sticking on Si(001) and Ge(001), with zero-point terms added and the lowest of our mechanisms for each, r²SCAN+rVV10 was off by 0.33 eV on average (98% of their mean size), and too low in each. On the same structures the error was 0.26 eV (77%) in HSE06-D3(BJ), 0.21 eV (62%) in rev-vdW-DF2, 0.19 eV (57%) in RPBE. An apparent activation energy of sticking is only a rough measure of the saddle's energy from the gas. RPBE has no dispersion term, so can put a state that dispersion binds, as it does a large adsorbed molecule, far too high. The methods' agreement is therefore also counted without it."}], "members": [{"member": "Cl", "r²SCAN+rVV10": -2.19, "HSE06-D3(BJ)": -2.32, "rev-vdW-DF2": -1.76, "RPBE": -1.23, "ωB97M-V on a cluster": -2.28}, {"member": "H", "r²SCAN+rVV10": -2.12, "HSE06-D3(BJ)": -2.26, "rev-vdW-DF2": -1.73, "RPBE": -1.34, "ωB97M-V on a cluster": -2.23}, {"member": "none", "note": "Its own record lists a doubt.", "r²SCAN+rVV10": -1.97, "HSE06-D3(BJ)": -2.09, "rev-vdW-DF2": -1.59, "RPBE": -1.16}], "agreement": {"margin": 0.03, "all methods but RPBE and ωB97M-V on a cluster": {"on_each_member's_sign": {"agree": 3, "disagree": 0}, "on_each_pair's_order": {"agree": 2, "disagree": 0, "too_close_to_tell": 1}}, "all methods": {"on_each_member's_sign": {"agree": 3, "disagree": 0}, "on_each_pair's_order": {"agree": 2, "disagree": 1}}, "HSE06-D3(BJ) against r²SCAN+rVV10": {"on_each_member's_sign": {"agree": 3, "disagree": 0}, "on_each_pair's_order": {"agree": 3, "disagree": 0}, "mean_difference": -0.13, "mean_absolute_difference_as_percent_of_the_mean_size": 6.2, "mean_absolute_difference_in_changes_between_members_as_percent_of_their_mean_size": 9.1}, "rev-vdW-DF2 against r²SCAN+rVV10": {"on_each_member's_sign": {"agree": 3, "disagree": 0}, "on_each_pair's_order": {"agree": 2, "disagree": 0, "too_close_to_tell": 1}, "mean_difference": 0.4, "mean_absolute_difference_as_percent_of_the_mean_size": 19.1, "mean_absolute_difference_in_changes_between_members_as_percent_of_their_mean_size": 22.7}, "RPBE against r²SCAN+rVV10": {"on_each_member's_sign": {"agree": 3, "disagree": 0}, "on_each_pair's_order": {"agree": 2, "disagree": 1}, "mean_difference": 0.85, "mean_absolute_difference_as_percent_of_the_mean_size": 40.6, "mean_absolute_difference_in_changes_between_members_as_percent_of_their_mean_size": 81.8}, "ωB97M-V on a cluster against r²SCAN+rVV10": {"on_each_member's_sign": {"agree": 2, "disagree": 0}, "on_each_pair's_order": {"agree": 1, "disagree": 0}, "mean_difference": -0.1, "mean_absolute_difference_as_percent_of_the_mean_size": 4.6, "mean_absolute_difference_in_changes_between_members_as_percent_of_their_mean_size": 28.6}}}]}